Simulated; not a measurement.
{"formula": "Mn2Fe5", "space_group": "P-1", "property": "magnetic ground state among collinear orders", "method": {"name": "r²SCAN", "program": "dft", "known_error": "On metals of V to Ni other than oxides and halides in our tests, it told rightly whether a magnet has a net moment or is an antiferromagnet in 82 of 96, made strong magnets' net moments 14% too large on average, and gave moments to 13 of 22 that have no magnetic order. Its competing phases and elements may have used any of our builds. Put on one zero, their energies agreed within 0.13 meV per atom in nine of ten, but about one magnetic run in fifty ended in another state."}, "notes": ["The moments are spins alone, and a site's is that within a sphere whose radius is about 0.4 of its atom's shortest bond.", "A label such as Mn1 counts that element's sites, in the structure's order.", "Moments that are too large can reverse the polarisation's sign, as they do in iron.", "r²SCAN puts the magnetic metals Cr, Fe and Co too low in energy beside many of their compounds, so one that has been made can seem unstable, most of all where that element is among its competing phases.", "In our tests r²SCAN made most magnetic metals' net moments too large, a few by over half. A weak moment can be several times too large, and even a large one may not be real."], "caution": "Some of these results are doubtful; see the notes after them.", "structure": {"cell": {"a": 4.758, "b": 6.108, "c": 6.366, "alpha": 89.97, "beta": 97.79, "gamma": 108.83}, "sites": [["Mn", "2i", 0.0047, 0.2529, 0.0025], ["Mn", "2i", 0.2876, 0.3182, 0.418], ["Fe", "2i", 0.1563, 0.5385, 0.7091], ["Fe", "2i", 0.1512, 0.0394, 0.7113], ["Fe", "2i", 0.2734, 0.8226, 0.425], ["Fe", "2i", 0.4427, 0.1034, 0.1412], ["Fe", "2i", 0.4465, 0.6202, 0.1423]], "relaxed_in": "r²SCAN", "starting_structure": "a calculated one from the Alexandria database"}, "values": {"magnetic_order": "ferrimagnetic", "kind_of_order_is_decided_in_this_method": true, "net_moment_μB_per_formula_unit": 12.85, "magnetisation_T": 1.73, "site_moments_μB": {"Mn1": -3.58, "Mn2": 3.37, "Fe1": 2.77, "Fe2": 2.7, "Fe3": 2.83, "Fe4": 2.71, "Fe5": 2.69}, "spin_polarisation_at_fermi_level_percent": -28, "list_of_orders": [{"order": "the ground state's order (spins opposed in none of the Fe2–Fe5 pairs at 2.41 Å, none of the Fe4–Fe4 pairs at 2.42 Å, none of the Fe2–Fe4 pairs at 2.44 Å, none of the Fe4–Mn2 pairs at 2.52 Å and all of the Fe2–Mn1 pairs at 2.56 Å)", "energy_meV_per_magnetic_atom": -23}, {"order": "parallel spins", "energy_meV_per_magnetic_atom": 0}, {"order": "spins opposed in none of the Fe2–Fe5 pairs at 2.41 Å, none of the Fe4–Fe4 pairs at 2.42 Å, none of the Fe2–Fe4 pairs at 2.44 Å, all of the Fe4–Mn2 pairs at 2.52 Å and none of the Fe2–Mn1 pairs at 2.56 Å", "energy_meV_per_magnetic_atom": 4.6}, {"order": "Fe opposed to Mn (spins opposed in none of the Fe2–Fe5 pairs at 2.41 Å, none of the Fe4–Fe4 pairs at 2.42 Å, none of the Fe2–Fe4 pairs at 2.44 Å, all of the Fe4–Mn2 pairs at 2.52 Å and all of the Fe2–Mn1 pairs at 2.56 Å)", "energy_meV_per_magnetic_atom": 45}, {"order": "spins opposed in all of the Fe2–Fe5 pairs at 2.41 Å, none of the Fe4–Fe4 pairs at 2.42 Å, all of the Fe2–Fe4 pairs at 2.44 Å, all of the Fe4–Mn2 pairs at 2.52 Å and none of the Fe2–Mn1 pairs at 2.56 Å", "energy_meV_per_magnetic_atom": 127}]}, "ground_state": {"method": "r²SCAN", "program": "dft", "energy_above_hull_meV_per_atom": 112}, "notes_on_the_results": {"notes": ["By their coarse meshes of k-points, the list's energies can be several meV off.", "The polarisation is averaged over about 0.1 eV, and is negative since it favours the minority spin.", "Spins are parallel out to 2.54 Å, and opposed in all of the Fe2–Mn1 pairs at 2.56 Å and in all of the Fe4–Mn1 pairs at 2.57 Å.", "This is the lowest state found from 74 collinear starts. The list's distances and energies, per Mn or Fe atom, are from rougher runs with fewer k-points, on one structure close to the final one. With the two compared states relaxed and with the full k-points, this state lies 11.0 meV per Mn or Fe atom below parallel spins. The list leaves out further states, from +67 up."]}}